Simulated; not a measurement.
{"formula": "K3Mo2Br9", "space_group": "P6_3/m", "property": "magnetic ordering temperature, exchange couplings and magnons", "method": {"name": "r²SCAN+U+rVV10 (U = 2.7 eV on Mo) fit to collinear orders' energies, with a classical Monte Carlo", "program": "The DFT code and UppASD 6.0.2", "known_error": "On oxides and fluorides with a U it was mostly too low, and came within a quarter of the measured ordering temperature for 7 of 9 in our first test but only 1 of 11 in a second, where it gave 0.1 to 2 times the measured one, and it was far too high for a ferromagnetic iodide."}, "notes": ["The couplings are from the energies of collinear orders, with the relaxed crystal held. 8 runs were made, in cells of up to 56 atoms. The k-meshes have 6 to 18 points.", "The Curie–Weiss temperature is much rougher than an ordering temperature, and can have the wrong sign where couplings compete.", "A coupling's neighbours are the number of such pairs that an atom of its first site has, on average.", "With the same couplings, quantum spins S would have mean-field and Curie–Weiss temperatures (S + 1)/S times as large as these classical ones.", "With a U the couplings and magnons may still be too strong. Classical spins order too low, which can hide that in the temperature.", "The remaining notes are on the crystal's structure and ground state.", "r²SCAN+U+rVV10 can choose the wrong magnetic order, or give one to a crystal that really has none."], "caution": "Some of these results are doubtful; see the notes after them.", "values": {"neel_temperature_K": null, "mean_field_temperature_K": null, "curie_weiss_temperature_K": -260, "model_keeps_the_order": true, "magnon_bandwidth_meV": null, "mean_spins_with_what_they_induce_μB": {"Mo": 3.0}, "chief_couplings": [{"pair": "Mo–Mo", "distance_Å": 3.27, "neighbours": 1, "spins": "opposed", "J_meV": -64.5}, {"pair": "Mo–Mo", "distance_Å": 7.37, "neighbours": 6, "spins": "67% opposed", "J_meV": -0.21}, {"pair": "Mo–Mo", "distance_Å": 7.39, "neighbours": 3, "spins": "67% opposed", "J_meV": -0.5}]}, "structure": {"cell": {"a": 7.373, "c": 18.609}, "sites": [["K", "2a", 0, 0, 0.25], ["K", "4f", "1/3", "2/3", 0.0567], ["Mo", "4f", "1/3", "2/3", 0.6623], ["Br", "6h", -0.0044, 0.4497, 0.25], ["Br", "12i", 0.1146, 0.3366, 0.5868]], "relaxed_in": "r²SCAN+U+rVV10 (U = 2.7 eV on Mo)", "starting_structure": "a measured one from the Crystallography Open Database"}, "ground_state": {"method": "r²SCAN+U+rVV10", "program": "dft", "energy_above_hull_meV_per_atom": 0, "magnetic_order": "antiferromagnetic"}, "notes_on_the_results": {"notes": ["They are fitted to E = −Σ J e·e over pairs of unit vectors, so a positive J favours parallel spins. There are 3 couplings, out to 7.4 Å, which take in those of longer bonds. The fit misses the energies by 0.19 meV per spin, where those energies span 66 meV per spin.", "All of one atom's couplings add up to: Mo +65.5 meV. In such a sum each counts as positive where it favours this order. In the model, parallel spins lie 66 meV per spin above this order, with the structure held.", "This order isn't quite stable in the model, but cooling it in UppASD finds nothing that is lower by a thousandth of its energy.", "In a classical Monte Carlo (UppASD) it is disordered even at a twenty-fifth of the 253 K of mean field, so no ordering temperature or magnons are given. Its couplings of over a twentieth of the strongest join the spins only into small groups.", "The remaining notes are on the crystal's structure and ground state.", "A U works against bonds between atoms of Mo or W, and favours moments in their place. In this crystal, atoms of Mo or W have moments, and their polyhedra share edges or faces. Not all such neighbours really bond. But if these do, their moments, their couplings and the gap may be false, and a form with shorter bonds may be more stable.", "The gap in r²SCAN+U+rVV10 may be too narrow, but a U on Mo or W can also open a gap in a crystal that is really a metal."]}, "run_times": {"this_property": ["r²SCAN+U+rVV10 single point, 8 runs (spin-polarised): from 11 s (28 atoms, 18 k-points) to 33 s (56 atoms, 6 k-points) on 16 vCPUs (AMD EPYC), summing to 2.7 min.", "UppASD, classical Heisenberg Monte Carlo temperature scan with the model's ground state and spin waves (8 spins and 40 couplings per cell, supercells of some thousands of spins): 14 s on 16 vCPUs (AMD EPYC).", "Together these used 47 vCPU-minutes."]}}